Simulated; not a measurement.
{"formula": "Na2Cu(NO3)4", "space_group": "P2_1/c", "property": "barrier to an ion's migration", "of": {"ion": "Na", "charge": 1, "mechanism": "interstitial", "path": "the easiest"}, "method": {"name": "r²SCAN in a supercell, on paths from nudged elastic bands in the learned potential PET-OMat", "program": "The DFT code, with UPET 0.3.1 and ASE 3.30 for the paths", "known_error": "For insulators' own interstitials we have compared only four barriers with measurements, and plain r²SCAN was 0.2 to 0.4 eV too low for F in three fluorites, and 0.06 for Ag in AgBr; none of those tests was on a magnet."}, "notes": ["The barrier is the least energy, above the lowest form of one isolated interstitial, at which the hops that were found join into an endless path. The energy to make the interstitial, its binding to other defects, and zero-point motion are left out.", "The supercell has 76 atoms and repeats every 10.4 Å, with the crystal's lattice held. The interstitial is made by adding Na⁺, against a uniform background charge, so no polaron goes with it.", "The potential's own figures, the hops' lengths and the size corrections come from structures that the learned potential PET-OMat relaxed and DFT didn't. The potential was trained on PBE, and has no notion of charge.", "Each energy has its own size correction, for the strain between the defect and its periodic copies, which the potential finds in a cell of 304 atoms.", "The search follows a limited number of forms and hops, and can miss a lower path.", "Fixed settings of the search for hops, unless a run says otherwise: BFGS relaxes the defect's forms to 0.015 eV/Å or for 150 steps, whichever comes first. Each hop is first relaxed halfway along, in up to 5 of the roomiest ways past the atoms in between. Only hops that may bear on a barrier, and a few more, get a band, by one of those ways. Another way gets one only if its middle lies below that band's top, so a lower way can be missed. A band starts with 5 to 9 images between its ends, and has springs of 1 eV/Å² and the improved tangent. FIRE moves it to 0.3 eV/Å or for 25 steps, and then, with its top image climbing and looser limits for the others, to 0.04 eV/Å or for 80 steps. A band that passes a resting place is split there. A top image that hasn't settled is then moved on its own, by BFGS. A hop is given up if its ends relax to other places, if over 0.12 eV/Å is left on its top image, or if an atom jumps over 2.2 Å between images. In a larger cell BFGS relaxes each form and saddle to 0.01 eV/Å or for 110 steps, with a saddle kept from moving along its unstable mode, or along its band if none is found. It counts as lost there if its fastest atom's distance to one of its 4 nearest neighbours changes by over 0.3 Å. Any band still running 120 minutes into the search is stopped, and so is any relaxation at 180 minutes.", "Fixed settings of the denser bands in PET-OMat: up to 12 hops that still have no saddle, and may decide the easiest path or the barrier that was asked for, get such bands from two starts, and keep the lower. Those have 7 to 35 images between their ends, whatever number the run has set, and springs of 5 eV/Å². FIRE moves them whole for up to 250 steps, and only then do their top images climb, by BFGS. They are given up 220 minutes into the search, and in this potential the search's other two limits on time are 180 minutes longer than usual.", "Fixed settings of DFT's correction of a hop: it takes up to 10 quasi-Newton steps, which start from the potential's force constants and move no atom over 0.2 Å. They end once the next is predicted to change the energy by under 0.02 eV, or 0.06 after the last that is allowed, and that change is added. A saddle whose first forces reach 0.15 eV/Å (rms) is also tested by a step off it, if any step is left.", "The remaining notes are on the crystal's structure and ground state.", "r²SCAN can choose the wrong magnetic order, or give one to a crystal that really has none."], "caution": "Some of these results are doubtful; see the notes after them.", "structure": {"cell": {"a": 6.989, "b": 7.705, "c": 8.946, "beta": 91.17}, "sites": [["Na", "4e", 0.2784, 0.0638, 0.3855], ["Cu", "2a", 0, 0, 0], ["N", "4e", 0.1428, 0.1019, 0.7276], ["N", "4e", 0.3043, 0.7118, 0.5608], ["O", "4e", 0.0466, 0.5251, 0.1886], ["O", "4e", 0.1494, 0.1453, 0.8675], ["O", "4e", 0.1678, 0.6992, 0.4626], ["O", "4e", 0.2348, 0.1916, 0.6411], ["O", "4e", 0.3252, 0.5971, 0.6554], ["O", "4e", 0.4083, 0.6588, 0.0535]], "relaxed_in": "r²SCAN", "starting_structure": "a calculated one from the Materials Project"}, "values": {"barrier_eV": 0.54, "path_crosses_the_crystal": "along b", "hops_calculated_in_DFT": [{"between": "two like interstitial sites", "length_Å": 4.08, "saddle_above_the_lowest_form_eV": 0.54}, {"between": "two like interstitial sites", "atoms_move_in_step": false, "atoms_move_by_Å": [3.46, 2.63], "saddle_above_the_lowest_form_eV": 0.66}], "neighbours_of_the_moving_ion": {"at_the_limiting_saddle": "4 O at 2.21 to 2.46 Å and 2 N at 2.47 to 2.80 Å", "nearest_other_atom_there": "O at 2.74 Å", "nearest_O_there_had_they_not_moved": "1.80 to 2.47 Å"}, "size_correction_in_the_barrier_eV": 0.02, "by_the_learned_potential_alone": {"barrier_eV": 0.59, "energies_along_the_limiting_hop_without_size_correction_eV": [0.0, 0.11, 0.4, 0.57, 0.53, 0.48, 0.35, 0.14, 0.03], "limiting_hop_bows_by_Å": 0.4}}, "ground_state": {"method": "r²SCAN", "program": "dft", "energy_above_hull_meV_per_atom": 0, "magnetic_order": "ferromagnetic", "kind_of_order_is_decided_in_this_method": false}, "notes_on_the_results": {"notes": ["As the potential relaxes it, without DFT, the interstitial is at (0.51, 0.16, 0.18), with 6 O at 2.28 to 2.51 Å and 3 N at 2.74 to 3.12 Å.", "The supercell's net moment is 4.0 μB with the interstitial at rest, and 4.0 at the saddle. Each was started from one pattern of spins, and other states of the spins or orbitals, which weren't searched, could shift the barrier.", "On the potential's interstitial and saddle, r²SCAN found forces of 0.35 eV/Å (rms). Relaxing them in r²SCAN moved atoms by up to 0.15 Å. That took 2 steps for the interstitial and 1 step for the saddle.", "Of 10 candidate hops, the potential has a finished band for each. With no correction for the cell's size, it has the limiting hop's top at 0.57 eV. The lowest hops that this calculation left to the potential are one of 4.03 Å, with its top at 0.67 eV; one in which 2 atoms move, but not in step, by 4.51 and 2.63 Å, at 0.77 eV by a path that bows 3.2 Å; one in which 2 atoms move, but not in step, by 3.70 and 2.63 Å, at 0.81 eV.", "By the potential alone, on structures that it relaxed and with its size corrections, joining hops into one network in the bc plane takes 0.02 eV more than its own easiest path.", "No barrier is given for all three directions, since one candidate hop's saddle wasn't reached or wasn't sought, and the learned potential's rough energy halfway along it, 0.67 eV in this supercell, leaves open that this hop gives a lower path, once 0.58 eV is allowed for that energy's error.", "To the potential this lattice is squeezed, with a mean pressure of 1.9 GPa, which can shift its own values. PET-OMat takes no spins as input, and learned mostly from parallel ones.", "In the supercell the potential has 0.57 eV for the saddle that limits its own easiest path, and on the same structures, with no atom moved, a second potential, MACE-MPA-0, has 0.54 eV.", "The remaining notes are on the crystal's structure and ground state.", "The magnetic order is undecided, since the lowest states are too close to rank with confidence.", "The gap depends on the order: in r²SCAN and on the same k-points, another state, with opposed spins and no net moment, has a gap that is 0.05 eV wider.", "Without a U, the gap in r²SCAN of a compound with moments on an open d shell can be several times too narrow."]}, "run_times": {"this_property": ["The learned potential PET-OMat, relaxations and nudged elastic bands for an interstitial's hops, then single points of the smaller cell in MACE-MPA-0 (77 atoms, at least 10 paths, minima and saddles relaxed again with 305 atoms): 1.8 h on 16 vCPUs (AMD EPYC).", "The learned potential PET-OMat, finite-difference Hessian to precondition DFT's steps, 3 runs (77 atoms): 37 to 77 s each on 4 vCPUs, summing to 3.1 min.", "r²SCAN single point, 9 runs (77 atoms, 1 k-point, spin-polarised, charged cell): 31 to 76 s each on 4 vCPUs (Intel Xeon), summing to 6.2 min.", "Together these used 30 vCPU-hours."]}}